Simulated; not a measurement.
{"formula": "SrGdFe4C4", "space_group": "P4/mmm", "property": "optical response and colour of a metal", "method": {"name": "r²SCAN", "program": "dft", "known_error": "In our tests on 21 metals, its reflectance near 633 nm missed the measured one by 4 percentage points in the median, but by 19 to 28 in copper, TiN and AuAl₂, and in an earlier test by 38 in VN."}, "notes": ["The spectrum is that of independent particles, without local fields or spin–orbit coupling. The free electrons' damping isn't calculated, but taken as 0.1 eV. The transitions between bands are smeared by 0.1 eV, and their lifetimes, which would smooth peaks and dips, are left out.", "A reflectance is a flat surface's at normal incidence, and the colour is that of its mirror reflection in daylight. They and ε are means over polarisations. The film is free-standing and has that mean ε, and the sunlight is AM1.5G. The sphere is far smaller than the wavelength, and a value for a range is a mean over photon energy.", "The lowest plasmon is taken as the first energy at which ε₁ rises through zero with an ε₂ under 2, or under 5 if that zero is sharp. The strongest peak of energy loss can lie far higher. Over 8 eV ε₁ often grazes zero, so the plasmon can be many eV wide, and another zero could have counted. Its energy hasn't been tested against measurement.", "The remaining notes are on the crystal's structure and ground state.", "r²SCAN puts the magnetic metals Cr, Fe and Co too low in energy beside many of their compounds, so one that has been made can seem unstable, most of all where that element is among its competing phases.", "r²SCAN can give a metal moments that are too large, or that the real one lacks, and can choose the wrong order."], "caution": "Some of these results are doubtful; see the notes after them.", "structure": {"cell": {"a": 3.469, "c": 10.08}, "sites": [["Sr", "1a", 0, 0, 0], ["Gd", "1d", 0.5, 0.5, 0.5], ["Fe", "4i", 0, 0.5, 0.2627], ["C", "2g", 0, 0, 0.3441], ["C", "2h", 0.5, 0.5, 0.1826]], "relaxed_in": "r²SCAN", "starting_structure": "a calculated one, made by putting other elements into a structure from the Materials Project or the Crystallography Open Database and relaxing it with the learned potential PET-OMat"}, "values": {"unscreened_plasma_energy_of_free_electrons_eV": 2.59, "least_unscreened_plasma_energy_over_polarisations_eV": 1.79, "polarisation_of_plasmon_and_onset": "across c", "lowest_plasmon_eV": 12.61, "interband_onset_eV": null, "reflectance_percent": {"450 nm": 44, "550 nm": 48, "633 nm": 46, "650 nm": 47}, "permittivity_at_633_nm": {"ε1": 3.3, "ε2": 15}, "interband_ε2": {"0.5 eV": 40, "0.75 eV": 35, "1 eV": 27, "1.25 eV": 20, "1.5 eV": 20, "2 eV": 15, "3 eV": 7.7, "5 eV": 8.4}, "colour_CIELAB": {"L*": 75, "a*": -4, "b*": 4, "C*": 6}, "sunlight_absorbed_by_an_opaque_piece_percent": 50, "daylight_through_a_10_nm_film_percent": 28, "width_of_hyperbolic_range_eV": 0.0, "absorption_of_a_small_sphere_in_water_um2_per_um3": {"400 to 700 nm": 20, "700 to 1350 nm": 6.5}, "mean_interband_ε2_from_800_to_2500_nm": 27}, "ground_state": {"method": "r²SCAN", "program": "dft", "energy_above_hull_meV_per_atom": 151, "magnetic_order": "ferrimagnetic", "kind_of_order_is_decided_in_this_method": false}, "notes_on_the_results": {"notes": ["The free electrons' plasma energy is 2.59 eV (2.9 across c and 1.8 along c). The plasmon is given for light polarised across c, where the crystal conducts best. That polarisation's ε₁ first rises through zero at 0.64 eV, but with an ε₂ of 40 that is too damped to count as a plasmon. The lowest zero that is sharp, or has little loss, is the plasmon at 12.61 eV.", "Up to 8 eV, the mean ε₂ of the transitions between bands has a local peak of 8.6 at 5.2 eV. For light polarised across c, the ε₂ of the transitions between bands is already over 1 at 0.3 eV, the lowest energy that is looked at, so no onset is given. A clear window, in which it stays under 1 just above the plasmon, is looked for only where the plasmon lies under 5 eV.", "At 633 nm, depending on the polarisation, it reflects 47% across c and 43% along c, a contrast of 4 points.", "Between 0.5 and 5 eV, a small sphere of it in water absorbs with its most prominent peak at 3.05 eV, where its cross-section for each volume is 33 μm² per μm³ and ε is 1.1 + 5.4i for the polarisation that absorbs most. The sphere's plasmon needs ε₁ near −3.5 and a small ε₂.", "From 5.47 eV to 7.68 eV, ε₁ is negative for one polarisation and positive for another, and that is the widest of several such stretches. But to count as hyperbolic it has to be larger in size than ε₂ in both, and no such range is 0.05 eV wide. Within that stretch it comes nearest at 6.28 eV, where ε is −2.0 + 6.8i across c and 4.5 + 8.1i along c.", "These are the figures of the magnetic order that is given, and can change much with that order. The plasma energy and colour can be far off if the moments are false. Its magnetic order, with its orbitals, has less symmetry than the structure, and so adds to any difference between polarisations. Domains, or warmth, would average that part out. r²SCAN misplaces the f levels of Gd, so the transitions from or to them are unreliable.", "The remaining notes are on the crystal's structure and ground state.", "The magnetic order is undecided, since the lowest states are too close to rank with confidence."]}, "run_times": {"this_property": ["r²SCAN single point with independent-particle optics (10 atoms, 784 k-points, 196-point k-mesh for the optics, 136 bands, k·p interpolation between the k-points, spin-polarised): 90 s on 16 vCPUs (Intel Xeon)."]}}